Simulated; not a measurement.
{"material": "amorphous Zr₀.₉Ti₀.₁O₂ on 4H-SiC", "family": "amorphous insulators on GaN and silicon carbide", "design": {"channel": "4H-SiC", "host": "Zr", "guest": "Ti", "share": 0.1, "nitrogen": 0}, "what": "one periodic stack of amorphous Zr₀.₉Ti₀.₁O₂ and 4H-SiC(0001), with two interfaces", "formula": "Ti3Zr28C120H24O74Si120", "method": "Quenched from the melt with the learned potential PET-MAD, and partly relaxed in r²SCAN with the channel's inner planes held. The barriers use this stack's line-up, HSE06 edges for the channel, and dielectric-dependent PBE0 edges for the vibrating glass. The channel is two mirrored halves, whose backs are capped with hydrogen and face each other across a gap.", "check_against_measurements": {"summary": "Barriers for holes were compared with 18 photoemission values from three groups, mostly of simple oxides on GaN. A change of insulator within one group's values was 0.63 eV off, against 1.03 eV for predicting no change, but among the metal oxides alone it was hardly better than predicting no change. Barriers for electrons failed the same check (1.6 eV off, no better than no change), and oxynitrides, the interface's own dipole and the other properties are unchecked.", "properties": {"barrier for holes": {"bar": "missed, with an error in a change of 0.63 eV, where 0.5 was allowed and predicting no change gives 1.03", "least_change_taken_as_resolved": "0.65 eV"}}, "failed": {"barrier for electrons": "an error in a change of 1.63 eV, against a bar of 0.50 and 1.60 for predicting no change"}}, "known_limit": "Against 12 measured cases on GaN and SiC, ten of this method's conduction edges were within about 0.8 eV, as often high as low. MgO's was about 3 eV too low, and that of an oxide of Al and Ti 1.5 eV too high. So a change in the barrier for electrons between insulators was no better than predicting none.", "caveats": ["By our own rule, a cell is partly crystallised if its cations' strongest Bragg peak is over half a perfect crystal's. Glassy ones have 0.15 to 0.4 of it, and some lie between.", "The hybrid's gaps of these glasses can miss those of real films by about 2 eV either way. Silica's is 9.9 eV against a measured 8.9 (Afanas'ev and Stesmans, 2000), and MgO's barriers on GaN are 2.3 eV for holes and 0.1 for electrons, against a measured 1.2 and 2.8 (Supardan and colleagues, 2019)."], "quench_ps": 13.8, "partly_crystallised": false, "strongest_bragg_peak_of_the_cations": 0.305, "barriers_ev": {"electrons": -0.029, "holes": 2.419}, "r2scan_gap_at_one_k_point_ev": 1.958, "largest_force_left_ev_angstrom": 0.103, "structure_from_learned_potential": {"lattice_angstrom": [[9.228, 5.328, 0.0], [-9.228, 5.328, 0.0], [0.0, 0.0, 43.822]], "sites_fractional": [["Si", 0.0019, 0.4998, 0.6256], ["Si", 0.17, 0.8346, 0.6255], ["Si", 0.0054, 0.0025, 0.6271], ["Si", 0.1669, 0.3333, 0.6264], ["Si", 0.3368, 0.6673, 0.6251], ["Si", 0.3388, 0.1668, 0.6265], ["Si", 0.5047, 0.5024, 0.6261], ["Si", 0.6705, 0.8341, 0.6252], ["Si", 0.5034, 0.9998, 0.6252], ["Si", 0.669, 0.3309, 0.625], ["Si", 0.8361, 0.6656, 0.6256], ["Si", 0.8359, 0.1664, 0.6255], ["C", 0.1694, 0.6671, 0.6115], ["C", 0.3366, 0.0008, 0.6109], ["C", 0.1711, 0.1682, 0.6122], ["C", 0.3356, 0.4993, 0.6119], ["C", 0.5025, 0.8329, 0.611], ["C", 0.503, 0.3345, 0.6118], ["C", 0.6697, 0.6671, 0.611], ["C", 0.8379, 0.0005, 0.6116], ["C", 0.6697, 0.1663, 0.6108], ["C", 0.8353, 0.4987, 0.6111], ["C", 0.0021, 0.8345, 0.612], ["C", 0.0018, 0.3335, 0.611], ["Si", 0.1672, 0.6668, 0.5682], ["Si", 0.3338, 0.0002, 0.5681], ["Si", 0.1673, 0.1669, 0.5686], ["Si", 0.3336, 0.4996, 0.5683], ["Si", 0.5001, 0.8331, 0.5679], ["Si", 0.5002, 0.3335, 0.5683], ["Si", 0.6671, 0.6666, 0.5681], ["Si", 0.8344, 0.0, 0.5683], ["Si", 0.6673, 0.1668, 0.5679], ["Si", 0.8336, 0.4996, 0.5681], ["Si", 0.0001, 0.8339, 0.5685], ["Si", 0.0002, 0.3333, 0.5681], ["C", 0.1667, 0.5, 0.5537], ["C", 0.3333, 0.8333, 0.5537], ["C", 0.1667, 1.0, 0.5537], ["C", 0.3333, 0.3333, 0.5537], ["C", 0.5, 0.6667, 0.5537], ["C", 0.5, 0.1667, 0.5537], ["C", 0.6667, 0.5, 0.5537], ["C", 0.8333, 0.8333, 0.5537], ["C", 0.6667, 1.0, 0.5537], ["C", 0.8333, 0.3333, 0.5537], ["C", 0.0, 0.6667, 0.5537], ["C", 0.0, 0.1667, 0.5537], ["Si", 0.1667, 0.5, 0.5104], ["Si", 0.3333, 0.8333, 0.5104], ["Si", 0.1667, 1.0, 0.5104], ["Si", 0.3333, 0.3333, 0.5104], ["Si", 0.5, 0.6667, 0.5104], ["Si", 0.5, 0.1667, 0.5104], ["Si", 0.6667, 0.5, 0.5104], ["Si", 0.8333, 0.8333, 0.5104], ["Si", 0.6667, 1.0, 0.5104], ["Si", 0.8333, 0.3333, 0.5104], ["Si", 0.0, 0.6667, 0.5104], ["Si", 0.0, 0.1667, 0.5104], ["C", 0.1667, 0.6667, 0.4961], ["C", 0.3333, 0.0, 0.4961], ["C", 0.1667, 0.1667, 0.4961], ["C", 0.3333, 0.5, 0.4961], ["C", 0.5, 0.8333, 0.4961], ["C", 0.5, 0.3333, 0.4961], ["C", 0.6667, 0.6667, 0.4961], ["C", 0.8333, 0.0, 0.4961], ["C", 0.6667, 0.1667, 0.4961], ["C", 0.8333, 0.5, 0.4961], ["C", 0.0, 0.8333, 0.4961], ["C", 0.0, 0.3333, 0.4961], ["Si", 0.1667, 0.6667, 0.453], ["Si", 0.3333, 0.0, 0.453], ["Si", 0.1667, 0.1667, 0.453], ["Si", 0.3333, 0.5, 0.453], ["Si", 0.5, 0.8333, 0.453], ["Si", 0.5, 0.3333, 0.453], ["Si", 0.6667, 0.6667, 0.453], ["Si", 0.8333, 0.0, 0.453], ["Si", 0.6667, 0.1667, 0.453], ["Si", 0.8333, 0.5, 0.453], ["Si", 0.0, 0.8333, 0.453], ["Si", 0.0, 0.3333, 0.453], ["C", 1.0, 0.5, 0.4387], ["C", 0.1667, 0.8333, 0.4387], ["C", 0.0, 0.0, 0.4387], ["C", 0.1667, 0.3333, 0.4387], ["C", 0.3333, 0.6667, 0.4387], ["C", 0.3333, 0.1667, 0.4387], ["C", 0.5, 0.5, 0.4387], ["C", 0.6667, 0.8333, 0.4387], ["C", 0.5, 1.0, 0.4387], ["C", 0.6667, 0.3333, 0.4387], ["C", 0.8333, 0.6667, 0.4387], ["C", 0.8333, 0.1667, 0.4387], ["Si", 1.0, 0.5, 0.3955], ["Si", 0.1667, 0.8333, 0.3955], ["Si", 0.0, 0.0, 0.3955], ["Si", 0.1667, 0.3333, 0.3955], ["Si", 0.3333, 0.6667, 0.3955], ["Si", 0.3333, 0.1667, 0.3955], ["Si", 0.5, 0.5, 0.3955], ["Si", 0.6667, 0.8333, 0.3955], ["Si", 0.5, 1.0, 0.3955], ["Si", 0.6667, 0.3333, 0.3955], ["Si", 0.8333, 0.6667, 0.3955], ["Si", 0.8333, 0.1667, 0.3955], ["C", 0.1667, 0.6667, 0.3811], ["C", 0.3333, 0.0, 0.3811], ["C", 0.1667, 0.1667, 0.3811], ["C", 0.3333, 0.5, 0.3811], ["C", 0.5, 0.8333, 0.3811], ["C", 0.5, 0.3333, 0.3811], ["C", 0.6667, 0.6667, 0.3811], ["C", 0.8333, 0.0, 0.3811], ["C", 0.6667, 0.1667, 0.3811], ["C", 0.8333, 0.5, 0.3811], ["C", 0.0, 0.8333, 0.3811], ["C", 0.0, 0.3333, 0.3811], ["H", 0.1667, 0.6667, 0.3567], ["H", 0.3333, 0.0, 0.3567], ["H", 0.1667, 0.1667, 0.3567], ["H", 0.3333, 0.5, 0.3567], ["H", 0.5, 0.8333, 0.3567], ["H", 0.5, 0.3333, 0.3567], ["H", 0.6667, 0.6667, 0.3567], ["H", 0.8333, 0.0, 0.3567], ["H", 0.6667, 0.1667, 0.3567], ["H", 0.8333, 0.5, 0.3567], ["H", 0.0, 0.8333, 0.3567], ["H", 0.0, 0.3333, 0.3567], ["Si", 0.0009, 0.5039, 0.0003], ["Si", 0.1647, 0.8343, 0.9987], ["Si", 0.9985, 0.0033, 0.0005], ["Si", 0.1678, 0.336, 0.999], ["Si", 0.3316, 0.6713, 0.0014], ["Si", 0.332, 0.17, 0.9977], ["Si", 0.4961, 0.505, 0.9973], ["Si", 0.6645, 0.835, 0.0017], ["Si", 0.5031, 0.0072, 0.0005], ["Si", 0.6664, 0.3365, 0.0007], ["Si", 0.8326, 0.6669, 0.9994], ["Si", 0.8315, 0.1681, 0.0001], ["C", 0.1653, 0.6706, 0.0148], ["C", 0.3319, 0.0027, 0.0129], ["C", 0.1673, 0.1692, 0.0138], ["C", 0.3323, 0.5031, 0.0142], ["C", 0.4998, 0.8382, 0.015], ["C", 0.4975, 0.3373, 0.0125], ["C", 0.6651, 0.6668, 0.0134], ["C", 0.8316, 0.002, 0.015], ["C", 0.6675, 0.1707, 0.0152], ["C", 0.8333, 0.5022, 0.0147], ["C", 0.9993, 0.8349, 0.0135], ["C", 0.0002, 0.3353, 0.0133], ["Si", 0.1662, 0.6675, 0.0576], ["Si", 0.3327, 0.0005, 0.0568], ["Si", 0.1673, 0.1673, 0.057], ["Si", 0.3333, 0.5001, 0.0571], ["Si", 0.5, 0.8344, 0.0578], ["Si", 0.499, 0.3342, 0.0566], ["Si", 0.6661, 0.6659, 0.057], ["Si", 0.8331, 0.0004, 0.0577], ["Si", 0.6669, 0.1673, 0.0578], ["Si", 0.8334, 0.5004, 0.0575], ["Si", 0.0001, 0.8334, 0.057], ["Si", 0.0002, 0.3336, 0.057], ["C", 0.1667, 0.5, 0.0717], ["C", 0.3333, 0.8333, 0.0717], ["C", 0.1667, 1.0, 0.0717], ["C", 0.3333, 0.3333, 0.0717], ["C", 0.5, 0.6667, 0.0717], ["C", 0.5, 0.1667, 0.0717], ["C", 0.6667, 0.5, 0.0717], ["C", 0.8333, 0.8333, 0.0717], ["C", 0.6667, 1.0, 0.0717], ["C", 0.8333, 0.3333, 0.0717], ["C", 0.0, 0.6667, 0.0717], ["C", 0.0, 0.1667, 0.0717], ["Si", 0.1667, 0.5, 0.1149], ["Si", 0.3333, 0.8333, 0.1149], ["Si", 0.1667, 1.0, 0.1149], ["Si", 0.3333, 0.3333, 0.1149], ["Si", 0.5, 0.6667, 0.1149], ["Si", 0.5, 0.1667, 0.1149], ["Si", 0.6667, 0.5, 0.1149], ["Si", 0.8333, 0.8333, 0.1149], ["Si", 0.6667, 1.0, 0.1149], ["Si", 0.8333, 0.3333, 0.1149], ["Si", 0.0, 0.6667, 0.1149], ["Si", 0.0, 0.1667, 0.1149], ["C", 0.1667, 0.6667, 0.1293], ["C", 0.3333, 0.0, 0.1293], ["C", 0.1667, 0.1667, 0.1293], ["C", 0.3333, 0.5, 0.1293], ["C", 0.5, 0.8333, 0.1293], ["C", 0.5, 0.3333, 0.1293], ["C", 0.6667, 0.6667, 0.1293], ["C", 0.8333, 0.0, 0.1293], ["C", 0.6667, 0.1667, 0.1293], ["C", 0.8333, 0.5, 0.1293], ["C", 0.0, 0.8333, 0.1293], ["C", 0.0, 0.3333, 0.1293], ["Si", 0.1667, 0.6667, 0.1724], ["Si", 0.3333, 0.0, 0.1724], ["Si", 0.1667, 0.1667, 0.1724], ["Si", 0.3333, 0.5, 0.1724], ["Si", 0.5, 0.8333, 0.1724], ["Si", 0.5, 0.3333, 0.1724], ["Si", 0.6667, 0.6667, 0.1724], ["Si", 0.8333, 0.0, 0.1724], ["Si", 0.6667, 0.1667, 0.1724], ["Si", 0.8333, 0.5, 0.1724], ["Si", 0.0, 0.8333, 0.1724], ["Si", 0.0, 0.3333, 0.1724], ["C", 1.0, 0.5, 0.1866], ["C", 0.1667, 0.8333, 0.1866], ["C", 0.0, 0.0, 0.1866], ["C", 0.1667, 0.3333, 0.1866], ["C", 0.3333, 0.6667, 0.1866], ["C", 0.3333, 0.1667, 0.1866], ["C", 0.5, 0.5, 0.1866], ["C", 0.6667, 0.8333, 0.1866], ["C", 0.5, 1.0, 0.1866], ["C", 0.6667, 0.3333, 0.1866], ["C", 0.8333, 0.6667, 0.1866], ["C", 0.8333, 0.1667, 0.1866], ["Si", 1.0, 0.5, 0.2298], ["Si", 0.1667, 0.8333, 0.2298], ["Si", 0.0, 0.0, 0.2298], ["Si", 0.1667, 0.3333, 0.2298], ["Si", 0.3333, 0.6667, 0.2298], ["Si", 0.3333, 0.1667, 0.2298], ["Si", 0.5, 0.5, 0.2298], ["Si", 0.6667, 0.8333, 0.2298], ["Si", 0.5, 1.0, 0.2298], ["Si", 0.6667, 0.3333, 0.2298], ["Si", 0.8333, 0.6667, 0.2298], ["Si", 0.8333, 0.1667, 0.2298], ["C", 0.1667, 0.6667, 0.2442], ["C", 0.3333, 0.0, 0.2442], ["C", 0.1667, 0.1667, 0.2442], ["C", 0.3333, 0.5, 0.2442], ["C", 0.5, 0.8333, 0.2442], ["C", 0.5, 0.3333, 0.2442], ["C", 0.6667, 0.6667, 0.2442], ["C", 0.8333, 0.0, 0.2442], ["C", 0.6667, 0.1667, 0.2442], ["C", 0.8333, 0.5, 0.2442], ["C", 0.0, 0.8333, 0.2442], ["C", 0.0, 0.3333, 0.2442], ["H", 0.1667, 0.6667, 0.2686], ["H", 0.3333, 0.0, 0.2686], ["H", 0.1667, 0.1667, 0.2686], ["H", 0.3333, 0.5, 0.2686], ["H", 0.5, 0.8333, 0.2686], ["H", 0.5, 0.3333, 0.2686], ["H", 0.6667, 0.6667, 0.2686], ["H", 0.8333, 0.0, 0.2686], ["H", 0.6667, 0.1667, 0.2686], ["H", 0.8333, 0.5, 0.2686], ["H", 0.0, 0.8333, 0.2686], ["H", 0.0, 0.3333, 0.2686], ["O", 0.7338, 0.1895, 0.7219], ["Zr", 0.7714, 0.343, 0.752], ["Zr", 0.9388, 0.1938, 0.8718], ["O", 0.5972, 0.2918, 0.8372], ["Zr", 0.4589, 0.7432, 0.8118], ["O", 0.6632, 0.8287, 0.6624], ["O", 0.1833, 0.6778, 0.7219], ["O", 0.882, 0.7571, 0.7729], ["O", 0.7868, 0.2342, 0.7874], ["Zr", 0.9594, 0.6241, 0.9327], ["O", 0.4488, 0.4255, 0.7698], ["O", 0.7845, 0.0958, 0.9075], ["O", 0.6613, 0.325, 0.663], ["O", 0.5377, 0.1303, 0.9036], ["O", 0.4419, 0.7349, 0.8596], ["Zr", 0.8222, 0.9601, 0.9348], ["O", 0.339, 0.5088, 0.9056], ["Zr", 0.5599, 0.1424, 0.6973], ["O", 0.3697, 0.3224, 0.8317], ["O", 0.1965, 0.0842, 0.7824], ["O", 0.1531, 0.3357, 0.664], ["Zr", 0.6654, 0.6011, 0.7607], ["O", 0.4014, 0.8404, 0.9121], ["Zr", 0.0194, 0.6845, 0.746], ["O", 0.8262, 0.5438, 0.7274], ["O", 0.0125, 0.503, 0.6629], ["O", 0.6563, 0.8305, 0.9639], ["O", 0.3082, 0.5341, 0.8251], ["O", 0.1673, 0.1518, 0.7217], ["Zr", 0.6367, 0.1169, 0.8162], ["O", 0.9443, 0.0207, 0.8539], ["Zr", 0.5638, 0.9333, 0.8787], ["O", 0.0229, 0.0201, 0.6652], ["O", 0.0395, 0.8592, 0.7218], ["O", 0.9873, 0.5001, 0.7688], ["O", 0.0083, 0.5202, 0.9632], ["Ti", 0.5125, 0.3333, 0.8027], ["O", 0.3404, 0.6587, 0.6634], ["O", 0.4601, 0.9164, 0.7887], ["O", 0.2059, 0.764, 0.8272], ["O", 0.6344, 0.8171, 0.9057], ["Zr", 0.346, 0.97, 0.9333], ["Zr", 0.2604, 0.3481, 0.743], ["O", 0.8502, 0.4294, 0.9114], ["Zr", 0.2771, 0.2939, 0.9274], ["O", 0.9854, 0.0064, 0.9638], ["Zr", 0.2917, 0.9654, 0.8048], ["Zr", 0.4641, 0.6784, 0.9333], ["O", 0.4768, 0.1592, 0.7894], ["O", 0.3456, 0.1593, 0.6641], ["O", 0.6583, 0.9203, 0.8297], ["O", 0.4824, 0.5167, 0.9596], ["Zr", 0.6789, 0.497, 0.6899], ["O", 0.9474, 0.7816, 0.8426], ["Zr", 0.1243, 0.1599, 0.8168], ["Ti", 0.347, 0.8014, 0.7485], ["O", 0.1799, 0.3333, 0.9618], ["Zr", 0.1121, 0.4725, 0.8031], ["O", 0.0907, 0.1799, 0.9017], ["Zr", 0.0018, 0.9776, 0.7537], ["Zr", 0.5184, 0.7036, 0.693], ["O", 0.5829, 0.3233, 0.7211], ["Zr", 0.1606, 0.5109, 0.6917], ["O", 0.6406, 0.6387, 0.7174], ["O", 0.1391, 0.3124, 0.7812], ["O", 0.5144, 0.0063, 0.6619], ["O", 0.8282, 0.6467, 0.6626], ["O", 0.0688, 0.3026, 0.8372], ["O", 0.4949, 0.8252, 0.7248], ["O", 0.4481, 0.0075, 0.8464], ["O", 0.6714, 0.333, 0.9637], ["O", 0.172, 0.844, 0.6625], ["Zr", 0.2047, 0.9955, 0.6926], ["O", 0.6932, 0.4498, 0.7837], ["O", 0.2583, 0.0509, 0.9021], ["O", 0.9876, 0.498, 0.837], ["O", 0.0722, 0.7396, 0.8914], ["O", 0.3672, 0.0021, 0.7181], ["O", 0.9069, 0.8561, 0.9114], ["O", 0.3001, 0.6448, 0.7748], ["O", 0.931, 0.0093, 0.7964], ["Zr", 0.7208, 0.2392, 0.9312], ["O", 0.8752, 0.0121, 0.7279], ["O", 0.1651, 0.831, 0.96], ["O", 0.7486, 0.1559, 0.8557], ["O", 0.619, 0.6371, 0.8431], ["O", 0.4326, 0.3477, 0.891], ["O", 0.3363, 0.6854, 0.9646], ["O", 0.5191, 0.5147, 0.6641], ["O", 0.1977, 0.8372, 0.769], ["O", 0.511, 0.0262, 0.963], ["O", 0.8402, 0.6605, 0.962], ["Ti", 0.0452, 0.6764, 0.8496], ["O", 0.0647, 0.339, 0.7203], ["Zr", 0.4259, 0.5153, 0.861], ["Zr", 0.427, 0.1833, 0.8671], ["Zr", 0.7912, 0.8272, 0.8219], ["O", 0.3428, 0.5171, 0.7147], ["O", 0.8195, 0.1578, 0.9625], ["O", 0.6248, 0.7308, 0.7876], ["Zr", 0.9704, 0.1506, 0.6939], ["Zr", 0.0567, 0.9399, 0.8814], ["O", 0.3291, 0.1689, 0.9593], ["O", 0.2181, 0.0505, 0.8421], ["O", 0.841, 0.1626, 0.6628]]}, "structure_after_r2scan": {"lattice_angstrom": [[9.228, 5.328, 0.0], [-9.228, 5.328, 0.0], [0.0, 0.0, 43.822]], "sites_fractional": [["Si", 0.0001, 0.4986, 0.6251], ["Si", 0.1683, 0.8335, 0.6253], ["Si", 0.0028, 0.001, 0.6266], ["Si", 0.1644, 0.331, 0.626], ["Si", 0.3349, 0.6657, 0.6249], ["Si", 0.3366, 0.1653, 0.6263], ["Si", 0.5033, 0.501, 0.6257], ["Si", 0.668, 0.8325, 0.6251], ["Si", 0.5015, 0.9984, 0.6249], ["Si", 0.6671, 0.3301, 0.6243], ["Si", 0.8351, 0.665, 0.6252], ["Si", 0.8339, 0.1654, 0.625], ["C", 0.1681, 0.6663, 0.6114], ["C", 0.335, 0.9995, 0.6108], ["C", 0.1693, 0.1668, 0.6121], ["C", 0.3339, 0.4978, 0.6119], ["C", 0.5007, 0.8316, 0.611], ["C", 0.5009, 0.3332, 0.6115], ["C", 0.6687, 0.6665, 0.6109], ["C", 0.8355, 0.9991, 0.6116], ["C", 0.668, 0.1654, 0.6106], ["C", 0.8339, 0.498, 0.6109], ["C", 0.0008, 0.8336, 0.6118], ["C", 0.0001, 0.3323, 0.6107], ["Si", 0.1671, 0.6668, 0.5681], ["Si", 0.3335, 1.0, 0.568], ["Si", 0.1671, 0.1666, 0.5685], ["Si", 0.3333, 0.4992, 0.5683], ["Si", 0.4998, 0.8328, 0.5679], ["Si", 0.4997, 0.3332, 0.5681], ["Si", 0.667, 0.6666, 0.568], ["Si", 0.8339, 0.9996, 0.5682], ["Si", 0.667, 0.1666, 0.5678], ["Si", 0.8334, 0.4994, 0.5679], ["Si", 0.9998, 0.8337, 0.5683], ["Si", 0.9999, 0.333, 0.5679], ["C", 0.1667, 0.5, 0.5537], ["C", 0.3333, 0.8333, 0.5537], ["C", 0.1667, 1.0, 0.5537], ["C", 0.3333, 0.3333, 0.5537], ["C", 0.5, 0.6667, 0.5537], ["C", 0.5, 0.1667, 0.5537], ["C", 0.6667, 0.5, 0.5537], ["C", 0.8333, 0.8333, 0.5537], ["C", 0.6667, 1.0, 0.5537], ["C", 0.8333, 0.3333, 0.5537], ["C", 0.0, 0.6667, 0.5537], ["C", 0.0, 0.1667, 0.5537], ["Si", 0.1667, 0.5, 0.5104], ["Si", 0.3333, 0.8333, 0.5104], ["Si", 0.1667, 1.0, 0.5104], ["Si", 0.3333, 0.3333, 0.5104], ["Si", 0.5, 0.6667, 0.5104], ["Si", 0.5, 0.1667, 0.5104], ["Si", 0.6667, 0.5, 0.5104], ["Si", 0.8333, 0.8333, 0.5104], ["Si", 0.6667, 1.0, 0.5104], ["Si", 0.8333, 0.3333, 0.5104], ["Si", 0.0, 0.6667, 0.5104], ["Si", 0.0, 0.1667, 0.5104], ["C", 0.1667, 0.6667, 0.4961], ["C", 0.3333, 0.0, 0.4961], ["C", 0.1667, 0.1667, 0.4961], ["C", 0.3333, 0.5, 0.4961], ["C", 0.5, 0.8333, 0.4961], ["C", 0.5, 0.3333, 0.4961], ["C", 0.6667, 0.6667, 0.4961], ["C", 0.8333, 0.0, 0.4961], ["C", 0.6667, 0.1667, 0.4961], ["C", 0.8333, 0.5, 0.4961], ["C", 0.0, 0.8333, 0.4961], ["C", 0.0, 0.3333, 0.4961], ["Si", 0.1667, 0.6667, 0.453], ["Si", 0.3333, 0.0, 0.453], ["Si", 0.1667, 0.1667, 0.453], ["Si", 0.3333, 0.5, 0.453], ["Si", 0.5, 0.8333, 0.453], ["Si", 0.5, 0.3333, 0.453], ["Si", 0.6667, 0.6667, 0.453], ["Si", 0.8333, 0.0, 0.453], ["Si", 0.6667, 0.1667, 0.453], ["Si", 0.8333, 0.5, 0.453], ["Si", 0.0, 0.8333, 0.453], ["Si", 0.0, 0.3333, 0.453], ["C", 1.0, 0.5, 0.4387], ["C", 0.1667, 0.8333, 0.4387], ["C", 0.0, 0.0, 0.4387], ["C", 0.1667, 0.3333, 0.4387], ["C", 0.3333, 0.6667, 0.4387], ["C", 0.3333, 0.1667, 0.4387], ["C", 0.5, 0.5, 0.4387], ["C", 0.6667, 0.8333, 0.4387], ["C", 0.5, 1.0, 0.4387], ["C", 0.6667, 0.3333, 0.4387], ["C", 0.8333, 0.6667, 0.4387], ["C", 0.8333, 0.1667, 0.4387], ["Si", 1.0, 0.5, 0.3955], ["Si", 0.1667, 0.8333, 0.3955], ["Si", 0.0, 0.0, 0.3955], ["Si", 0.1667, 0.3333, 0.3955], ["Si", 0.3333, 0.6667, 0.3955], ["Si", 0.3333, 0.1667, 0.3955], ["Si", 0.5, 0.5, 0.3955], ["Si", 0.6667, 0.8333, 0.3955], ["Si", 0.5, 1.0, 0.3955], ["Si", 0.6667, 0.3333, 0.3955], ["Si", 0.8333, 0.6667, 0.3955], ["Si", 0.8333, 0.1667, 0.3955], ["C", 0.1667, 0.6667, 0.3811], ["C", 0.3333, 0.0, 0.3811], ["C", 0.1667, 0.1667, 0.3811], ["C", 0.3333, 0.5, 0.3811], ["C", 0.5, 0.8333, 0.3811], ["C", 0.5, 0.3333, 0.3811], ["C", 0.6667, 0.6667, 0.3811], ["C", 0.8333, 0.0, 0.3811], ["C", 0.6667, 0.1667, 0.3811], ["C", 0.8333, 0.5, 0.3811], ["C", 0.0, 0.8333, 0.3811], ["C", 0.0, 0.3333, 0.3811], ["H", 0.1667, 0.6667, 0.3567], ["H", 0.3333, 0.0, 0.3567], ["H", 0.1667, 0.1667, 0.3567], ["H", 0.3333, 0.5, 0.3567], ["H", 0.5, 0.8333, 0.3567], ["H", 0.5, 0.3333, 0.3567], ["H", 0.6667, 0.6667, 0.3567], ["H", 0.8333, 0.0, 0.3567], ["H", 0.6667, 0.1667, 0.3567], ["H", 0.8333, 0.5, 0.3567], ["H", 0.0, 0.8333, 0.3567], ["H", 0.0, 0.3333, 0.3567], ["Si", 0.0, 0.5011, 0.0006], ["Si", 0.163, 0.831, 0.9991], ["Si", 0.9973, 0.0011, 0.0003], ["Si", 0.1668, 0.3342, 0.9996], ["Si", 0.3306, 0.6687, 0.0016], ["Si", 0.33, 0.1671, 0.9976], ["Si", 0.4965, 0.5027, 0.9983], ["Si", 0.6635, 0.8324, 0.0019], ["Si", 0.5019, 0.0049, 0.0005], ["Si", 0.666, 0.3345, 0.0007], ["Si", 0.8314, 0.6643, 0.9997], ["Si", 0.8303, 0.1652, 0.0001], ["C", 0.1645, 0.6678, 0.0149], ["C", 0.3309, 0.0004, 0.0128], ["C", 0.166, 0.167, 0.0138], ["C", 0.3316, 0.5012, 0.0144], ["C", 0.499, 0.8363, 0.0148], ["C", 0.4969, 0.3345, 0.0125], ["C", 0.6651, 0.6653, 0.0139], ["C", 0.8307, 0.9997, 0.0149], ["C", 0.6665, 0.1685, 0.0151], ["C", 0.8327, 0.5001, 0.0148], ["C", 0.9982, 0.8332, 0.0135], ["C", 0.9989, 0.3327, 0.0134], ["Si", 0.1661, 0.667, 0.0577], ["Si", 0.3325, 0.0001, 0.0568], ["Si", 0.167, 0.1667, 0.057], ["Si", 0.3331, 0.4998, 0.0573], ["Si", 0.4999, 0.8342, 0.0577], ["Si", 0.4988, 0.3335, 0.0566], ["Si", 0.6663, 0.6658, 0.0572], ["Si", 0.8328, 0.0, 0.0577], ["Si", 0.6668, 0.1668, 0.0577], ["Si", 0.8333, 0.5, 0.0575], ["Si", 0.9998, 0.8331, 0.057], ["Si", 0.9998, 0.3331, 0.0571], ["C", 0.1667, 0.5, 0.0717], ["C", 0.3333, 0.8333, 0.0717], ["C", 0.1667, 1.0, 0.0717], ["C", 0.3333, 0.3333, 0.0717], ["C", 0.5, 0.6667, 0.0717], ["C", 0.5, 0.1667, 0.0717], ["C", 0.6667, 0.5, 0.0717], ["C", 0.8333, 0.8333, 0.0717], ["C", 0.6667, 1.0, 0.0717], ["C", 0.8333, 0.3333, 0.0717], ["C", 0.0, 0.6667, 0.0717], ["C", 0.0, 0.1667, 0.0717], ["Si", 0.1667, 0.5, 0.1149], ["Si", 0.3333, 0.8333, 0.1149], ["Si", 0.1667, 1.0, 0.1149], ["Si", 0.3333, 0.3333, 0.1149], ["Si", 0.5, 0.6667, 0.1149], ["Si", 0.5, 0.1667, 0.1149], ["Si", 0.6667, 0.5, 0.1149], ["Si", 0.8333, 0.8333, 0.1149], ["Si", 0.6667, 1.0, 0.1149], ["Si", 0.8333, 0.3333, 0.1149], ["Si", 0.0, 0.6667, 0.1149], ["Si", 0.0, 0.1667, 0.1149], ["C", 0.1667, 0.6667, 0.1293], ["C", 0.3333, 0.0, 0.1293], ["C", 0.1667, 0.1667, 0.1293], ["C", 0.3333, 0.5, 0.1293], ["C", 0.5, 0.8333, 0.1293], ["C", 0.5, 0.3333, 0.1293], ["C", 0.6667, 0.6667, 0.1293], ["C", 0.8333, 0.0, 0.1293], ["C", 0.6667, 0.1667, 0.1293], ["C", 0.8333, 0.5, 0.1293], ["C", 0.0, 0.8333, 0.1293], ["C", 0.0, 0.3333, 0.1293], ["Si", 0.1667, 0.6667, 0.1724], ["Si", 0.3333, 0.0, 0.1724], ["Si", 0.1667, 0.1667, 0.1724], ["Si", 0.3333, 0.5, 0.1724], ["Si", 0.5, 0.8333, 0.1724], ["Si", 0.5, 0.3333, 0.1724], ["Si", 0.6667, 0.6667, 0.1724], ["Si", 0.8333, 0.0, 0.1724], ["Si", 0.6667, 0.1667, 0.1724], ["Si", 0.8333, 0.5, 0.1724], ["Si", 0.0, 0.8333, 0.1724], ["Si", 0.0, 0.3333, 0.1724], ["C", 1.0, 0.5, 0.1866], ["C", 0.1667, 0.8333, 0.1866], ["C", 0.0, 0.0, 0.1866], ["C", 0.1667, 0.3333, 0.1866], ["C", 0.3333, 0.6667, 0.1866], ["C", 0.3333, 0.1667, 0.1866], ["C", 0.5, 0.5, 0.1866], ["C", 0.6667, 0.8333, 0.1866], ["C", 0.5, 1.0, 0.1866], ["C", 0.6667, 0.3333, 0.1866], ["C", 0.8333, 0.6667, 0.1866], ["C", 0.8333, 0.1667, 0.1866], ["Si", 1.0, 0.5, 0.2298], ["Si", 0.1667, 0.8333, 0.2298], ["Si", 0.0, 0.0, 0.2298], ["Si", 0.1667, 0.3333, 0.2298], ["Si", 0.3333, 0.6667, 0.2298], ["Si", 0.3333, 0.1667, 0.2298], ["Si", 0.5, 0.5, 0.2298], ["Si", 0.6667, 0.8333, 0.2298], ["Si", 0.5, 1.0, 0.2298], ["Si", 0.6667, 0.3333, 0.2298], ["Si", 0.8333, 0.6667, 0.2298], ["Si", 0.8333, 0.1667, 0.2298], ["C", 0.1667, 0.6667, 0.2442], ["C", 0.3333, 0.0, 0.2442], ["C", 0.1667, 0.1667, 0.2442], ["C", 0.3333, 0.5, 0.2442], ["C", 0.5, 0.8333, 0.2442], ["C", 0.5, 0.3333, 0.2442], ["C", 0.6667, 0.6667, 0.2442], ["C", 0.8333, 0.0, 0.2442], ["C", 0.6667, 0.1667, 0.2442], ["C", 0.8333, 0.5, 0.2442], ["C", 0.0, 0.8333, 0.2442], ["C", 0.0, 0.3333, 0.2442], ["H", 0.1667, 0.6667, 0.2686], ["H", 0.3333, 0.0, 0.2686], ["H", 0.1667, 0.1667, 0.2686], ["H", 0.3333, 0.5, 0.2686], ["H", 0.5, 0.8333, 0.2686], ["H", 0.5, 0.3333, 0.2686], ["H", 0.6667, 0.6667, 0.2686], ["H", 0.8333, 0.0, 0.2686], ["H", 0.6667, 0.1667, 0.2686], ["H", 0.8333, 0.5, 0.2686], ["H", 0.0, 0.8333, 0.2686], ["H", 0.0, 0.3333, 0.2686], ["O", 0.721, 0.179, 0.7204], ["Zr", 0.7652, 0.3278, 0.7514], ["Zr", 0.9192, 0.1668, 0.8713], ["O", 0.5783, 0.2671, 0.8376], ["Zr", 0.4507, 0.7038, 0.812], ["O", 0.6583, 0.8253, 0.6624], ["O", 0.1723, 0.6586, 0.7227], ["O", 0.8694, 0.7368, 0.7735], ["O", 0.7652, 0.2061, 0.7864], ["Zr", 0.9405, 0.5992, 0.933], ["O", 0.4348, 0.4033, 0.7694], ["O", 0.764, 0.0757, 0.9074], ["O", 0.6586, 0.3253, 0.6624], ["O", 0.5208, 0.119, 0.9036], ["O", 0.4278, 0.709, 0.8598], ["Zr", 0.819, 0.9529, 0.935], ["O", 0.3309, 0.4924, 0.9071], ["Zr", 0.547, 0.1418, 0.6957], ["O", 0.3469, 0.2911, 0.8306], ["O", 0.1734, 0.0447, 0.7836], ["O", 0.1476, 0.3298, 0.6637], ["Zr", 0.6501, 0.5697, 0.7591], ["O", 0.3938, 0.829, 0.912], ["Zr", 0.0122, 0.672, 0.7469], ["O", 0.8221, 0.5343, 0.7276], ["O", 0.0086, 0.4999, 0.6624], ["O", 0.655, 0.8261, 0.9639], ["O", 0.2826, 0.5056, 0.8271], ["O", 0.1525, 0.1425, 0.7227], ["Zr", 0.6176, 0.0792, 0.8147], ["O", 0.9352, 0.997, 0.8539], ["Zr", 0.55, 0.9066, 0.8785], ["O", 0.0166, 0.0164, 0.6648], ["O", 0.0347, 0.8479, 0.723], ["O", 0.9763, 0.4828, 0.7699], ["O", 0.0061, 0.5126, 0.9632], ["Ti", 0.4981, 0.3053, 0.8033], ["O", 0.3368, 0.6548, 0.6633], ["O", 0.4447, 0.8783, 0.7904], ["O", 0.1687, 0.7252, 0.8263], ["O", 0.6255, 0.798, 0.9056], ["Zr", 0.3366, 0.9566, 0.9337], ["Zr", 0.2491, 0.3416, 0.7431], ["O", 0.8336, 0.4075, 0.9115], ["Zr", 0.2539, 0.274, 0.9278], ["O", 0.9846, 0.005, 0.9634], ["Zr", 0.2752, 0.9345, 0.8061], ["Zr", 0.4604, 0.6629, 0.9345], ["O", 0.457, 0.1272, 0.7904], ["O", 0.3421, 0.1566, 0.664], ["O", 0.6453, 0.8889, 0.8285], ["O", 0.4866, 0.5157, 0.9608], ["Zr", 0.6811, 0.4974, 0.6888], ["O", 0.9173, 0.7441, 0.8424], ["Zr", 0.1121, 0.1334, 0.8173], ["Ti", 0.3337, 0.7621, 0.7507], ["O", 0.177, 0.3323, 0.9623], ["Zr", 0.091, 0.4409, 0.8041], ["O", 0.0653, 0.1693, 0.9039], ["Zr", 0.9851, 0.9625, 0.753], ["Zr", 0.515, 0.6976, 0.6927], ["O", 0.5811, 0.3261, 0.7213], ["Zr", 0.1551, 0.5029, 0.6905], ["O", 0.6379, 0.6329, 0.7171], ["O", 0.1235, 0.2859, 0.7814], ["O", 0.5105, 0.0037, 0.6617], ["O", 0.8287, 0.6481, 0.6623], ["O", 0.0495, 0.2724, 0.8369], ["O", 0.4825, 0.8111, 0.7253], ["O", 0.4292, 0.9803, 0.8458], ["O", 0.6723, 0.331, 0.9636], ["O", 0.1681, 0.8414, 0.6624], ["Zr", 0.1929, 0.9913, 0.6919], ["O", 0.6778, 0.421, 0.7835], ["O", 0.2359, 0.0212, 0.902], ["O", 0.9598, 0.4572, 0.8379], ["O", 0.048, 0.7067, 0.8905], ["O", 0.3589, 0.0126, 0.7161], ["O", 0.8974, 0.8424, 0.9119], ["O", 0.2894, 0.6026, 0.7747], ["O", 0.9135, 0.9886, 0.7958], ["Zr", 0.7037, 0.2183, 0.9322], ["O", 0.862, 0.9976, 0.7261], ["O", 0.1627, 0.8253, 0.9607], ["O", 0.7254, 0.1193, 0.8547], ["O", 0.5852, 0.6038, 0.839], ["O", 0.4035, 0.3182, 0.8901], ["O", 0.3348, 0.6812, 0.9646], ["O", 0.5188, 0.5128, 0.6637], ["O", 0.199, 0.8159, 0.7685], ["O", 0.5094, 0.0248, 0.9626], ["O", 0.8342, 0.653, 0.9622], ["Ti", 0.0119, 0.6353, 0.8494], ["O", 0.0546, 0.3325, 0.72], ["Zr", 0.4033, 0.4875, 0.8617], ["Zr", 0.4089, 0.1559, 0.8676], ["Zr", 0.7806, 0.8024, 0.8186], ["O", 0.3367, 0.5077, 0.7139], ["O", 0.8159, 0.1508, 0.9624], ["O", 0.6143, 0.7056, 0.7851], ["Zr", 0.9604, 0.144, 0.6935], ["Zr", 0.0375, 0.9018, 0.8803], ["O", 0.3215, 0.1613, 0.9592], ["O", 0.1998, 0.0196, 0.8428], ["O", 0.8371, 0.1609, 0.6623]]}, "definitions": "The barrier for holes is the channel's valence edge less the insulator's, and that for electrons is the insulator's conduction edge less the channel's. By our own rule, the glass's valence edge passes over one filled level for every 20 anions, which in oxides usually puts it 0.2 to 0.7 eV under the highest, and with nitrogen can put it further. Its conduction edge passes over up to as many empty levels that are spread over fewer than ten atoms.", "run_times": ["r²SCAN and HSE06 on the channel's crystal (8 atoms): 8 s on 16 vCPUs (Intel Xeon).", "melt, quench and vibrations of the glass with PET-MAD, 6 runs (99 atoms): 1,673 to 2,534 s each on 4 vCPUs (AMD EPYC, Intel Xeon).", "r²SCAN relaxation of the glass in the DFT code, 6 runs (99 atoms): 88 to 442 s each on 16 vCPUs (AMD EPYC, Intel Xeon).", "levels of the glass in the DFT code, once with HSE06 and twice with dielectric-dependent PBE0, 6 runs (99 atoms): 208 to 513 s each on 16 vCPUs (AMD EPYC, Intel Xeon).", "melt and quench of the insulator on the channel with PET-MAD, 10 runs (273 atoms): 1,395 to 2,057 s each on 16 vCPUs (AMD EPYC).", "r²SCAN relaxation of the stack in the DFT code, 10 runs (369 atoms): 196 to 669 s each on 16 vCPUs (Intel Xeon)."]}